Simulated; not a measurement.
{"formula": "Ta2CoNiIr2Zn2", "space_group": "P-4m2", "property": "orbital make-up of the electronic states", "method": {"name": "r²SCAN, with Löwdin's projections of the states", "program": "our DFT code", "known_error": "In our tests on 61 crystals, our DFT code and VASP agreed within 0.05 eV on a centre and 1 point on a share nine times in ten, but another choice of orbitals often changes a share by 10 to 60% of itself, and typically moves a centre by 0.1 eV, or by 0.3 for an early metal's d and 0.7 for a metal's p."}, "notes": ["Our DFT code projects the states on free atoms' orbitals, made orthogonal by Löwdin's method, and our own script averages over energy, so counts and shares are approximate.", "A shell's centre is the mean energy of the middle 80% of its filled states, over all its element's atoms, and its marks are the means around their 10% and 90% points. Its count includes its share of the bonds, so a formally empty shell has one too.", "In our tests against measurement (in arXiv:1505.05245 and arXiv:2007.11150), r²SCAN put the d states of Zn and Cd 1.6 to 3.2 eV too high.", "Energies are from the Fermi level, and states are counted down to −12 eV, or −17 for Ta 5d and Zn 3d. A shell may have gaps between its marks, so its centre is a mean and needn't be a level. Weight in a distant band can pull a mark far out, and the centre too.", "Densities of states are of both spins, and are converged to about 5%, except beside narrow peaks and in dips. Those at the Fermi level are averaged over about 0.1 eV, so beside a steep edge they take in its tail.", "The rest of the states lies in shells that aren't named, such as most elements' outer s, or in no orbital, as between the atoms. Most metals' empty p shells aren't projected on, so their neighbours' counts and shares take in part of that weight.", "These states are calculated without spin–orbit coupling, which would split Ir 5d and Ta 5d.", "The remaining notes are on the crystal's structure and ground state.", "r²SCAN puts the magnetic metals Cr, Fe and Co too low in energy beside many of their compounds, so one that has been made can seem unstable, most of all where that element is among its competing phases.", "r²SCAN can give a metal moments that are too large, or that the real one lacks, and can choose the wrong order."], "structure": {"cell": {"a": 4.303, "c": 6.089}, "sites": [["Ta", "2g", 0, 0.5, 0.2497], ["Co", "1a", 0, 0, 0], ["Ni", "1c", 0.5, 0.5, 0.5], ["Ir", "1b", 0.5, 0.5, 0], ["Ir", "1d", 0, 0, 0.5], ["Zn", "2g", 0, 0.5, 0.7501]], "relaxed_in": "r²SCAN", "starting_structure": "a calculated one from the Open Quantum Materials Database"}, "values": {"filled_shells": {"Ta 5d": {"electrons_per_atom": 4.1, "centre_eV": -3.52, "lower_mark_eV": -6.4, "upper_mark_eV": -1.0}, "Co 3d": {"electrons_per_atom": 7.8, "centre_eV": -2.56, "lower_mark_eV": -4.4, "upper_mark_eV": -1.3}, "Ni 3d": {"electrons_per_atom": 8.9, "centre_eV": -2.2, "lower_mark_eV": -3.8, "upper_mark_eV": -0.9}, "Ir 5d": {"electrons_per_atom": 8.1, "centre_eV": -3.69, "lower_mark_eV": -6.0, "upper_mark_eV": -1.7}, "Zn 3d": {"electrons_per_atom": 9.9, "centre_eV": -7.51, "lower_mark_eV": -7.7, "upper_mark_eV": -6.6}}, "states_at_the_fermi_level_per_eV_per_atom": 0.44, "mean_states_per_eV_per_atom_in_ranges_from_the_fermi_level": {"−1.5 to 0 eV": 0.55, "−0.3 to 0 eV": 0.43, "0 to 0.3 eV": 0.56, "0 to 1.5 eV": 0.5}, "shares_at_the_fermi_level_percent": {"Ta 5d": 33, "Ni 3d": 20, "Ir 5d": 18, "Co 3d": 9, "Zn 3d": 1, "the rest": 20}, "states_at_the_fermi_level_per_eV_per_atom_of_its_element": {"Ta 5d": 0.59, "Co 3d": 0.31, "Ni 3d": 0.72, "Ir 5d": 0.32, "Zn 3d": 0.009}}, "ground_state": {"method": "r²SCAN", "program": "our DFT code", "energy_above_hull_meV_per_atom": 19, "magnetic_order": "antiferromagnetic"}, "notes_on_the_results": {"notes": ["Within 1.5 eV of the Fermi level the density of states, per eV and atom and averaged over about 0.1 eV, is highest (1.34) at the lower end of that range. Within 1.5 eV of the Fermi level it is lowest (0.038) at +0.85 eV."]}, "run_times": {"this_property": ["Our DFT code, r²SCAN single point with density of states (16 atoms, 6×6×6 k-mesh, 11×11×11 k-mesh for the density of states, spin-polarised): 4.2 min on 16 vCPUs (Intel Xeon)."]}}